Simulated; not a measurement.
{"molecule": "Si(tBu)F2", "what": "The cross section and rate for the ionisation of (tert-butyl)difluorosilicon by electrons, with its polarisability, in the gas", "formula": "C4H9F2Si", "ligands": {"tBu": "tert-butyl"}, "about": "Each species is calculated as one molecule in vacuum, in its lowest form found. Molecules are chosen to fill series, and some have never been made.", "series": ["The ions of SiF2X, in the gas", "The ions of Si(tBu)X2, in the gas"], "method": {"structure": "The lowest form found of the neutral, a doublet, from starts that the learned potential OrbMol-v2 proposed. It was relaxed in ωB97X-D3(BJ), in PySCF.", "cross_section": "The binary-encounter-Bethe (BEB) model of Kim and Rudd (Phys. Rev. A 50, 3954), a formula with no fitted constant, on the binding and kinetic energies of Hartree–Fock orbitals from PySCF 2.15.1. Those are in def2-TZVP. The level with the largest share (95%) of the orbital that ωB97X-D3(BJ)'s ion lacks is moved to ωB97M-V's vertical ionisation energy, as is any that lies above that, and the others keep Hartree–Fock's energies, which are often too deep. The rates depend strongly on those levels, so they're rougher than the peak. It's the total over all the ions that a collision gives, but leaves out excitation followed by autoionisation. Orbitals of like energies are listed together. Atoms beyond Ne have that basis uncontracted, and SBKJC core potentials, after Huo and Kim (Chem. Phys. Lett. 319, 576). Ionisation from those cores is left out.", "on_G₀W₀'s_levels": "The same sum, on ωB97X-D3(BJ)'s orbitals in that basis, with their binding energies from PySCF's G₀W₀ (density-fitted, by analytic continuation), and with no level moved. Each estimates a band of the photoelectron spectrum, without spin–orbit coupling, though beyond about 20 eV a real band often breaks up into satellites. Levels that DFT puts deeper than 40 eV only keep DFT's energies, and are marked so. A level's make-up is Löwdin's, in the free atoms' orbitals. Each spin has levels of its own, which only roughly stand for the ion's multiplets.", "dipole_and_polarisability": "ωB97M-V without its VV10 term, in PySCF, with all electrons in x2c-TZVPPall and diffuse functions. The polarisability is the electronic part alone, from the dipole in small static fields."}, "checks_against_measurements": ["On 13 measured peak cross sections of main-group molecules (etchants, CO2 and halides of Si, Ga, Ge and Sn), BEB on Hartree–Fock's levels is off by a mean of 1.54 Å² (20.6%), and it misses the limits that were set beforehand (20% in values, 50% in their differences, and 85% of those with the right sign). Its mean signed error is -9.8%, and its largest is 3.71 Å². Its differences between related molecules are 38% off, and 10 of the 11 that are clearly not zero have the right sign. On those 13, BEB on G₀W₀'s levels is off by 22.7%, and misses the limits too. On 7 more (alcohols, oxides of nitrogen and C2H2), which are too few to judge, the two are off by 12.5% and 20.6%, or 16.1% and 19.5% with a rough value for SiMe4.", "The rates, and the cross sections away from the peak, aren't checked.", "On 240 measured photoelectron bands up to 20 eV, of 50 small closed-shell molecules with no metal (matched in order), G₀W₀ is off by a mean of 0.24 eV (1.6%) and at most 1.0 eV, which passes the limit of 3% that was set beforehand. On 58 measured first bands of closed shells, many with heavy atoms, G₀W₀ is off by a mean of 0.15 eV (1.3%) and at most 0.5 eV, which passes the limit of 3% that was set beforehand. Radicals' aren't checked.", "On 16 measured polarisabilities (of hydrides, halides, three metallocenes and OsO4), ωB97M-V is off by a mean of 0.31 Å³ (3.6%), which passes the limit of 6% that was set beforehand, as do its trends. It had no case like this one, so this counts as unchecked."], "vertical_ionisation_energy_eV": {"ωB97M-V": 8.22, "PBE0-D3(BJ)": 8.38, "r²SCAN-D4": 8.33, "B2GP-PLYP-D3(BJ)": 8.34, "CCSD(T)": 8.37}, "Hartree–Fock_orbitals_[binding_eV,kinetic_eV,electrons]": [[9.6, 28.2, 1, "moved to the ionisation energy"], [11.7, 33.2, 1], [12.7, 33.2, 1], [13.1, 33.9, 4], [14.3, 28.5, 2], [14.9, 27.7, 4], [16.4, 32.0, 2], [16.5, 28.3, 2], [17.1, 37.2, 2], [17.4, 85.0, 2], [17.9, 78.7, 2], [18.2, 74.9, 1], [18.7, 68.3, 3], [19.3, 79.1, 2], [20.4, 53.1, 2], [21.6, 48.5, 1], [22.1, 47.6, 1], [25.7, 34.7, 4], [29.9, 34.1, 2], [43.2, 102.6, 4], [305.7, 435.9, 8], [715.3, 1013.4, 4]], "BEB_cross_section_Å²": {"10 eV": 0.207, "12 eV": 0.443, "15 eV": 1.22, "20 eV": 3.86, "30 eV": 8.63, "50 eV": 13.0, "70 eV": 14.3, "100 eV": 14.3, "200 eV": 11.8, "500 eV": 7.12, "1000 eV": 4.37}, "its_peak": {"eV": 83, "Å²": 14.4}, "BEB_rate_coefficient_for_Maxwellian_electrons_m³_per_s": {"kT = 2 eV": {"value": 2.9e-16, "with_the_methods'_highest_and_lowest_ionisation_energies": [2.7e-16, 2.9e-16]}, "kT = 3 eV": {"value": 2.2e-15, "with_the_methods'_highest_and_lowest_ionisation_energies": [2.1e-15, 2.2e-15]}, "kT = 5 eV": {"value": 1.5e-14, "with_the_methods'_highest_and_lowest_ionisation_energies": [1.4e-14, 1.5e-14]}, "kT = 10 eV": {"value": 8.5e-14, "with_the_methods'_highest_and_lowest_ionisation_energies": [8.4e-14, 8.5e-14]}}, "on_G₀W₀'s_levels": {"G₀W₀_levels_[binding_eV,kinetic_eV,electrons,make-up]": [[8.7, 30.7, 1, "43% Si 3p"], [11.1, 36.3, 1, "48% C 2p, 20% H 1s"], [11.8, 37.1, 1, "40% C 2p"], [12.4, 34.6, 4, "74% C 2p, 23% H 1s"], [13.6, 29.6, 2, "57% C 2p, 41% H 1s"], [14.1, 31.8, 3, "57% C 2p, 34% H 1s"], [14.1, 34.3, 1, "55% C 2p, 33% H 1s"], [15.2, 76.2, 4, "82% F 2p"], [15.4, 55.5, 2, "50% F 2p, 32% C 2p"], [15.7, 39.3, 3, "52% C 2p, 24% F 2p"], [15.9, 43.7, 1, "47% C 2p, 31% F 2p"], [16.1, 68.9, 1, "79% F 2p"], [16.5, 67.9, 1, "78% F 2p"], [16.7, 42.1, 2, "44% C 2p, 32% F 2p"], [17.2, 78.6, 2, "88% F 2p"], [18.3, 57.4, 2, "48% F 2p"], [19.4, 40.2, 1, "28% C 2p, 21% F 2p"], [19.8, 40.2, 1, "27% C 2p, 22% F 2p"], [22.7, 35.5, 4, "48% C 2s, 33% H 1s"], [25.8, 34.9, 2, "64% C 2s"], [37.1, 102.9, 4, "86% F 2s"], [279.8, 435.5, 8, "99% C 1s", "DFT's"], [673.6, 1012.8, 4, "100% F 1s", "DFT's"]], "BEB_cross_section_Å²": {"10 eV": 0.119, "12 eV": 0.361, "15 eV": 1.47, "20 eV": 4.74, "30 eV": 10.1, "50 eV": 14.8, "70 eV": 16.1, "100 eV": 16.0, "200 eV": 13.1, "500 eV": 7.87, "1000 eV": 4.82}, "its_peak": {"eV": 81, "Å²": 16.2}, "BEB_rate_coefficient_for_Maxwellian_electrons_m³_per_s": {"kT = 2 eV": 2.7e-16, "kT = 3 eV": 2.4e-15, "kT = 5 eV": 1.7e-14, "kT = 10 eV": 9.9e-14}, "agreement": "Its first level, at 8.74 eV, is 6% above ωB97M-V's vertical ionisation energy. Its peak is 12% above that on Hartree–Fock's levels, and its rate at kT = 3 eV is 9% above theirs."}, "in_ωB97M-V": {"dipole_moment_D": 2.36, "mean_polarisability_Å³": 11.8}, "atoms_in_ωB97X-D3(BJ)_Å": "Si 0.000 0.000 0.000; C 1.911 -1.204 1.654; C 1.579 0.161 1.035; C 1.290 1.197 2.136; C 2.723 0.642 0.131; H 2.815 -1.121 2.282; H 2.108 -1.965 0.881; H 1.091 -1.571 2.292; H 1.038 2.182 1.713; H 2.186 1.321 2.770; H 0.459 0.880 2.786; H 3.643 0.770 0.726; H 2.490 1.610 -0.340; H 2.941 -0.084 -0.670; F -1.199 -0.454 0.970; F -0.408 1.461 -0.532", "run_times": ["ωB97X-D3(BJ) relaxations of a neutral species, with its vibrations, and its single points in four functionals and with spin–orbit coupling, and its ions at that structure, its Hartree–Fock orbitals and its dipole in small fields, in PySCF (16 atoms): 543 s on 8 vCPUs (AMD EPYC).", "ωB97X-D3(BJ) single points of a neutral and its cation, with the neutral's Hartree–Fock orbitals and G0W0 levels, in PySCF (16 atoms): 108 s on 4 vCPUs (AMD EPYC)."]}